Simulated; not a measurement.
{"material": "amorphous SiO₂/largely crystalline HfO₂ with an oxide layer of 50% Pr and 50% Zr", "family": "dipole layers between amorphous silica and largely crystalline hafnia", "design": {"dopant": "Zr", "codopant": "Pr", "share": 50}, "added_cations_1e14_per_cm2": {"Pr": 3.63, "Zr": 3.63}, "method": "Learned potentials made this structure. NEP89 quenched the two films, and PET-MAD relaxed them, and then, with every mass set to 25 u, melted the middle of the stack at 5000 K, held it at 3200 K for 4.5 ps, cooled it to 1400 K in 9 ps and then to 100 K, and relaxed it. r²SCAN in our DFT code at 500 eV (PAW, Γ point, dipole correction) then relaxed it for up to 12 steps, towards 0.12 eV/Å. Atoms tagged 0 stayed where the potentials put them, and those tagged 2 moved as one body. The undoped stacks' and crystalline oxides' values were calculated beforehand in our DFT code, with the same PAW files. A threshold shift is the vacuum step of a blank, which is the same stack with a layer of HfO₂, less this stack's. The learned potential is poor for open 4f shells, so it melted La in place of Pr, and only the DFT relaxation tells the two apart. There Pr is trivalent, with its 4f electrons held in the core, so their levels are left out of the gap.", "check_against_measurements": "This method missed its check: for six elements, differences between mean shifts were 0.32 V off, where 0.25 was allowed and predicting no change gives 0.44. That supports a large change's direction, and not its size. The other quantities are unchecked. No measured shift was compared for Pr. No measured shift was compared for Zr.", "limits": "There is no silicon channel, gate metal or fixed charge, and the layer was put at the interface by hand. The potentials have no explicit long-range electrostatics. PET-MAD's energies favour large dipoles more than r²SCAN's do, so it probably exaggerates differences between layers. The slab's free faces can set its gap. The melt's height is fixed by an assumed volume for each oxide, which the added thickness mostly repeats.", "note": "This is one small glass. Its step scatters from glass to glass by 0.6 to 1.2 V, depending on the layer, so only the mean of many is a prediction. A state's shares are as our DFT code divides it among the atoms, and another division would give other shares.", "caution": "Some of these results are doubtful; see the notes after them.", "zero_of_the_shifts": "The blank only adds HfO₂ to HfO₂, which should shift nothing, yet its vacuum step lies 0.26 ± 0.05 V from that of the stack with no layer, for an unknown cause. So the zero of these shifts is unsure by about that much, and those from the blank were mostly more negative than the measured ones.", "threshold_shift_of_all_cells_V": {"mean": -0.477, "standard_error": 0.066, "cells": 127, "mean_from_the_stack_with_no_layer": -0.214}, "r2SCAN": {"vacuum_step_hafnia_less_silica_eV": -1.789, "slab_gap_eV": 4.028, "highest_filled_state_shares": {"Si": 0.01, "O": 0.96, "Hf": 0.01, "Pr": 0.0, "Zr": 0.01}, "lowest_empty_state_shares": {"Si": 0.0, "O": 0.4, "Hf": 0.08, "Pr": 0.05, "Zr": 0.47}, "threshold_shift_V": 0.095, "largest_force_left_eV_per_angstrom": 0.387, "dopants": {"Pr": {"effective_coordination_number": 5.83, "oxygen_bond_angstrom": 2.432, "share_of_its_oxygens_on_Si": 0.44, "share_of_its_oxygens_on_Hf": 0.44}, "Zr": {"effective_coordination_number": 5.37, "oxygen_bond_angstrom": 2.103, "share_of_its_oxygens_on_Si": 0.17, "share_of_its_oxygens_on_Hf": 0.61}}, "Si_O_Si_bridges": 45, "oxygens_on_one_Si": 7, "O_O_bonds": 0}, "structure_from_the_learned_potentials": {"cell_angstrom": [10.5, 10.5, 29.0], "elements": "Si O O O O O Si O O O O O Si Si O Si O O O Si O O O Si O Si Si Si O O Si Si O Si Si Si O O O Si Si O Si O O Si O O O O O Si O Si O O O O Si O Si O Si O O O O O O O O O O O O O O O Hf Hf O O O O O Hf Hf Hf Hf O O O O O O O Hf O Hf Hf O Hf O Hf Hf O O O O O Hf O O O O O O Hf O O O Hf O O Hf Hf O Hf O O Hf O Hf Hf O Hf O O O O O O Hf Hf O O Pr O O Zr Zr Pr O Pr O O O Zr Pr O O Zr O O O O", "tags": "1101111100111111100001001000011101100010000010000010101010100010111001111112221212212121112122112122222122211121121221121211111222122122111222111111111111111111111111", "positions_angstrom": [[0.112, 1.76, 11.664], [1.289, 4.972, 9.719], [5.498, 1.942, 7.656], [4.068, 6.287, 12.616], [5.348, 0.997, 14.676], [1.702, 10.243, 13.978], [2.107, 6.298, 9.204], [1.496, 5.818, 12.127], [8.62, 5.064, 6.557], [3.021, 6.167, 7.863], [1.19, 0.518, 11.544], [6.769, 5.604, 11.512], [6.307, 9.095, 10.775], [4.809, 1.925, 13.43], [6.255, 6.33, 14.007], [8.739, 8.635, 12.218], [4.459, 3.37, 14.041], [2.45, 4.68, 5.654], [6.457, 4.384, 7.886], [3.416, 8.642, 6.118], [3.221, 0.674, 7.296], [8.154, 5.84, 9.17], [1.993, 8.897, 6.914], [6.089, 3.212, 6.834], [7.764, 9.607, 11.307], [8.752, 9.887, 7.179], [2.376, 6.126, 6.348], [6.188, 8.374, 7.669], [5.011, 3.895, 5.831], [3.926, 1.751, 9.811], [2.716, 6.962, 11.88], [4.626, 1.187, 11.172], [9.232, 0.253, 5.879], [8.248, 5.861, 10.785], [0.624, 4.71, 11.196], [0.744, 7.982, 7.44], [3.233, 3.182, 7.649], [9.786, 8.64, 7.351], [1.008, 7.484, 8.961], [7.53, 5.58, 7.673], [8.826, 3.444, 6.458], [0.48, 1.343, 7.497], [0.002, 1.269, 5.937], [3.533, 9.895, 5.087], [2.282, 8.502, 12.054], [3.462, 3.5, 6.05], [7.404, 2.807, 5.987], [4.726, 8.61, 7.051], [8.807, 0.345, 8.498], [3.287, 2.171, 5.143], [5.792, 7.992, 11.845], [3.953, 1.818, 8.198], [9.555, 1.505, 12.843], [2.821, 0.724, 5.69], [3.141, 6.784, 10.328], [9.991, 2.781, 5.53], [5.772, 2.024, 12.052], [9.069, 2.975, 8.0], [5.751, 6.508, 12.478], [6.768, 6.92, 7.251], [9.789, 1.638, 8.557], [0.836, 6.633, 6.51], [1.278, 9.722, 12.525], [7.237, 9.408, 7.005], [5.219, 10.269, 10.747], [10.133, 1.924, 10.098], [0.899, 3.259, 11.895], [3.229, 7.18, 5.437], [1.272, 0.677, 5.176], [9.505, 4.885, 11.197], [3.64, 1.186, 12.498], [6.289, 8.479, 9.281], [3.78, 3.589, 18.258], [3.626, 7.122, 18.347], [7.845, 2.235, 16.285], [10.13, 5.399, 23.863], [2.073, 5.405, 23.903], [7.641, 3.657, 22.095], [2.484, 1.93, 18.604], [0.925, 0.15, 23.483], [9.023, 1.912, 20.139], [10.168, 3.649, 21.906], [2.074, 8.899, 23.903], [9.029, 3.718, 18.275], [4.875, 5.411, 23.844], [10.311, 0.15, 19.732], [3.506, 8.904, 22.368], [10.452, 3.655, 19.767], [5.1, 3.699, 19.831], [3.785, 8.87, 20.242], [4.876, 1.91, 23.846], [6.31, 5.391, 20.12], [10.167, 7.151, 21.907], [4.916, 7.156, 21.886], [1.039, 1.858, 20.052], [6.304, 9.021, 19.797], [8.758, 5.407, 22.391], [6.473, 3.715, 18.245], [8.758, 1.907, 22.39], [0.926, 7.152, 23.485], [7.643, 7.159, 22.095], [6.166, 0.159, 23.478], [4.875, 8.908, 23.842], [2.547, 8.876, 18.54], [0.927, 3.651, 23.485], [2.387, 0.151, 22.085], [4.915, 3.654, 21.89], [3.073, 1.566, 16.421], [1.178, 7.442, 17.829], [3.767, 1.956, 20.257], [6.168, 3.658, 23.478], [1.047, 5.454, 19.604], [6.329, 1.881, 19.944], [7.315, 5.409, 23.907], [7.529, 5.375, 16.411], [2.39, 3.654, 22.088], [10.13, 8.907, 23.862], [7.74, 8.79, 18.375], [9.012, 7.126, 18.229], [2.077, 1.9, 23.902], [10.397, 9.33, 15.796], [6.168, 7.159, 23.475], [9.057, 5.423, 20.234], [1.159, 5.285, 16.302], [7.695, 7.129, 15.217], [7.676, 5.457, 18.626], [1.982, 7.094, 14.471], [3.507, 1.904, 22.371], [7.318, 1.91, 23.913], [7.64, 0.16, 22.096], [5.06, 7.094, 19.781], [7.315, 8.91, 23.908], [3.506, 5.406, 22.37], [5.216, 0.203, 19.838], [2.387, 7.154, 22.083], [8.758, 8.91, 22.389], [9.024, 8.887, 20.174], [9.531, 6.411, 15.049], [1.217, 0.206, 18.072], [4.914, 0.157, 21.889], [10.135, 1.901, 23.859], [10.166, 0.147, 21.904], [10.421, 7.167, 19.714], [7.707, 1.913, 18.378], [8.82, 0.134, 18.254], [10.256, 9.108, 12.487], [8.672, 0.407, 14.835], [7.459, 8.76, 16.331], [1.198, 3.427, 18.074], [0.64, 7.376, 15.794], [4.535, 0.22, 16.456], [9.716, 3.868, 16.08], [3.81, 5.247, 16.252], [5.652, 3.964, 16.072], [3.752, 0.164, 18.466], [6.154, 0.437, 17.779], [0.034, 1.71, 15.59], [1.362, 0.254, 15.864], [2.606, 4.931, 14.378], [3.803, 5.365, 20.219], [8.764, 7.272, 11.364], [2.496, 5.319, 17.938], [8.09, 8.546, 13.702], [3.075, 9.345, 16.435], [6.458, 7.074, 18.272], [1.044, 8.911, 19.936]]}, "structure_after_r2SCAN": {"cell_angstrom": [10.5, 10.5, 29.0], "elements": "Si O O O O O Si O O O O O Si Si O Si O O O Si O O O Si O Si Si Si O O Si Si O Si Si Si O O O Si Si O Si O O Si O O O O O Si O Si O O O O Si O Si O Si O O O O O O O O O O O O O O O Hf Hf O O O O O Hf Hf Hf Hf O O O O O O O Hf O Hf Hf O Hf O Hf Hf O O O O O Hf O O O O O O Hf O O O Hf O O Hf Hf O Hf O O Hf O Hf Hf O Hf O O O O O O Hf Hf O O Pr O O Zr Zr Pr O Pr O O O Zr Pr O O Zr O O O O", "tags": "1101111100111111100001001000011101100010000010000010101010100010111001111112221212212121112122112122222122211121121221121211111222122122111222111111111111111111111111", "positions_angstrom": [[0.287, 1.813, 11.564], [1.296, 5.001, 9.679], [5.498, 1.942, 7.656], [4.374, 6.223, 12.498], [5.993, 1.157, 14.339], [1.745, 9.947, 13.718], [2.17, 6.332, 9.245], [1.603, 5.774, 12.14], [8.62, 5.064, 6.557], [3.021, 6.167, 7.863], [1.522, 0.734, 11.427], [6.918, 5.606, 11.44], [6.342, 9.142, 10.7], [5.337, 2.085, 13.16], [6.682, 6.494, 13.891], [8.912, 8.85, 11.835], [5.098, 3.566, 13.713], [2.45, 4.68, 5.654], [6.457, 4.384, 7.886], [3.416, 8.642, 6.118], [3.221, 0.674, 7.296], [8.254, 5.825, 9.114], [1.993, 8.897, 6.914], [6.089, 3.212, 6.834], [7.822, 9.743, 11.003], [8.752, 9.887, 7.179], [2.376, 6.126, 6.348], [6.188, 8.374, 7.669], [5.011, 3.895, 5.831], [3.9, 1.76, 9.801], [2.833, 7.073, 12.015], [4.716, 1.213, 11.077], [9.232, 0.253, 5.879], [8.37, 5.905, 10.713], [0.717, 4.764, 11.178], [0.744, 7.982, 7.44], [3.233, 3.182, 7.649], [9.786, 8.64, 7.351], [1.07, 7.521, 8.967], [7.53, 5.58, 7.673], [8.826, 3.444, 6.458], [0.48, 1.343, 7.497], [0.002, 1.269, 5.937], [3.533, 9.895, 5.087], [2.504, 8.649, 11.595], [3.462, 3.5, 6.05], [7.404, 2.807, 5.987], [4.726, 8.61, 7.051], [8.807, 0.345, 8.498], [3.287, 2.171, 5.143], [6.002, 8.08, 11.866], [3.953, 1.818, 8.198], [9.716, 1.416, 12.679], [2.821, 0.724, 5.69], [3.201, 6.664, 10.416], [9.991, 2.781, 5.53], [6.031, 2.05, 11.657], [9.069, 2.975, 8.0], [5.982, 6.56, 12.397], [6.768, 6.92, 7.251], [9.789, 1.638, 8.557], [0.836, 6.633, 6.51], [1.463, 9.763, 12.126], [7.237, 9.408, 7.005], [5.176, 10.237, 10.716], [10.211, 1.953, 10.056], [0.994, 3.302, 11.859], [3.229, 7.18, 5.437], [1.272, 0.677, 5.176], [9.598, 4.962, 11.241], [3.953, 1.379, 12.546], [6.242, 8.43, 9.268], [4.042, 3.958, 17.9], [4.08, 7.482, 17.846], [8.219, 2.684, 15.867], [10.566, 5.763, 23.392], [2.509, 5.769, 23.431], [8.078, 4.02, 21.623], [2.857, 2.29, 18.12], [1.361, 0.513, 23.012], [9.438, 2.256, 19.684], [10.604, 4.012, 21.435], [2.511, 9.262, 23.432], [9.388, 4.064, 17.894], [5.311, 5.775, 23.373], [10.698, 0.52, 19.258], [3.942, 9.267, 21.897], [10.868, 4.006, 19.311], [5.471, 4.08, 19.355], [4.195, 9.222, 19.76], [5.313, 2.274, 23.375], [6.728, 5.755, 19.676], [10.603, 7.514, 21.435], [5.352, 7.519, 21.415], [1.462, 2.233, 19.591], [6.702, 9.402, 19.333], [9.194, 5.77, 21.919], [6.81, 4.128, 17.752], [9.194, 2.27, 21.919], [1.362, 7.515, 23.014], [8.08, 7.522, 21.624], [6.602, 0.523, 23.007], [5.311, 9.272, 23.371], [2.941, 9.204, 18.072], [1.363, 4.014, 23.014], [2.823, 0.515, 21.614], [5.351, 4.018, 21.419], [3.445, 1.864, 15.885], [1.635, 7.734, 17.313], [4.178, 2.278, 19.781], [6.604, 4.021, 23.006], [1.47, 5.776, 19.102], [6.724, 2.275, 19.495], [7.751, 5.772, 23.436], [8.238, 5.754, 16.031], [2.826, 4.018, 21.617], [10.567, 9.271, 23.391], [8.172, 9.146, 17.979], [9.43, 7.497, 17.839], [2.513, 2.264, 23.431], [10.734, 9.597, 15.675], [6.604, 7.522, 23.004], [9.5, 5.783, 19.79], [1.661, 5.691, 15.744], [8.22, 7.52, 14.878], [8.114, 5.817, 18.21], [2.575, 7.256, 13.713], [3.943, 2.267, 21.9], [7.754, 2.274, 23.441], [8.076, 0.524, 21.625], [5.49, 7.462, 19.314], [7.751, 9.274, 23.437], [3.942, 5.77, 21.899], [5.593, 0.591, 19.358], [2.823, 7.517, 21.612], [9.194, 9.273, 21.918], [9.445, 9.287, 19.718], [10.105, 6.98, 14.588], [1.586, 0.566, 17.616], [5.35, 0.52, 21.418], [10.571, 2.264, 23.388], [10.602, 0.511, 21.432], [10.867, 7.495, 19.256], [8.068, 2.316, 17.944], [9.177, 0.532, 17.775], [10.465, 9.218, 11.773], [8.882, 0.648, 14.713], [7.859, 9.15, 15.949], [1.482, 3.728, 17.502], [1.271, 7.819, 15.192], [4.899, 0.515, 16.016], [10.253, 4.195, 15.763], [4.285, 5.456, 15.828], [6.361, 4.481, 15.486], [4.104, 0.507, 17.989], [6.495, 0.858, 17.324], [0.44, 2.033, 15.149], [1.668, 0.537, 15.454], [3.08, 4.832, 14.024], [4.225, 5.768, 19.759], [8.789, 7.375, 11.206], [2.944, 5.73, 17.424], [8.451, 8.917, 13.39], [3.408, 9.627, 15.974], [6.887, 7.429, 17.803], [1.447, 9.249, 19.449]]}, "notes_on_the_results": {"known_limit": "Where our DFT code holds a lanthanide's 4f shell in the core, it uses pslibrary's PAW files with an added f projector. That projector was set by agreement with VASP, so a repeat in VASP isn't wholly independent. "}, "run_times": ["melt and quench of 2 cells with the learned potential PET-MAD, 64 runs (166 atoms): 2,256 to 5,454 s each on 4 vCPUs (AMD EPYC, Intel Xeon).", "r²SCAN relaxation in our DFT code, 128 runs (166 atoms): 138 to 1,035 s each on 16 vCPUs (AMD EPYC, Intel Xeon).", "HSE06 single point in our DFT code, 4 runs (166 atoms): 427 to 1,024 s each on 16 vCPUs (AMD EPYC, Intel Xeon)."]}